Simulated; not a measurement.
{"formula": "BaAl4Se7", "space_group": "Pc", "property": "an insulator's quasiparticle gap, as photoemission measures it", "method": {"name": "G₀W₀, starting from the crystal as relaxed in r²SCAN+rVV10", "program": "dft", "settings": {"start": "r²SCAN"}, "as_run": ["G₀W₀ from r²SCAN, by the DFT code, on the structure that r²SCAN+rVV10 relaxed in the DFT code, with the screening's full dependence on frequency and without spin–orbit coupling or phonons."], "by_quantity": ["band gap, least direct gap: G₀W₀ from r²SCAN"], "in_general": "One step of many-body perturbation theory corrects a starting functional's band edges for screened exchange and correlation. Excitons, phonons and spin–orbit coupling, which usually lower absorption edges, are left out. Started from r²SCAN it averaged 0.1 eV above 24 simple solids' measured gaps, and started from HSE06 0.3, scattering by 0.2. From r²SCAN, shallow filled d levels left gaps too narrow, by 1.4 eV in CuCl and 0.5 in ZnO, probably partly because our basis is incomplete. The DFT code calculates the quasiparticle levels. Our own scripts extrapolate them in plane waves and k-points, interpolate the corrections onto the crystal's denser bands, and for heavy atoms may estimate spin–orbit coupling from its effect in r²SCAN."}, "notes": ["G₀W₀ from r²SCAN, by the DFT code, on the structure that r²SCAN+rVV10 relaxed in the DFT code, with the screening's full dependence on frequency and without spin–orbit coupling or phonons."], "values": {"band_gap_by_G₀W₀_from_r²SCAN_in_eV": 4.12, "least_direct_gap_by_G₀W₀_from_r²SCAN_in_eV": 4.12, "excess_of_the_least_direct_gap_over_the_band_gap_by_G₀W₀_from_r²SCAN_in_eV": 0}, "structure": {"cell": {"a": 7.652, "b": 6.523, "c": 14.704, "beta": 121.17}, "sites": [["Ba", "2a", 0, 0.1444, 0], ["Al", "2a", 0.0739, 0.3452, 0.3184], ["Al", "2a", 0.3296, 0.1345, 0.8209], ["Al", "2a", 0.559, 0.338, 0.3051], ["Al", "2a", 0.5652, 0.4882, 0.0445], ["Se", "2a", 0.0025, -0.0003, 0.2673], ["Se", "2a", 0.2393, 0.394, 0.5025], ["Se", "2a", 0.2402, 0.4791, 0.739], ["Se", "2a", 0.4703, 0.0125, 0.2253], ["Se", "2a", 0.5596, 0.1358, 0.0061], ["Se", "2a", 0.7481, 0.4745, 0.7401], ["Se", "2a", 0.7788, 0.3522, 0.4913]], "relaxed_in": "r²SCAN+rVV10", "starting_structure": "a measured one from the Crystallography Open Database"}, "notes_on_the_results": {"notes": ["Band gap by G₀W₀: 4.12 eV, direct, at the zone-boundary point k = (0, 0.5, 0). Here k is in the reciprocal axes of the conventional cell.", "In r²SCAN without rVV10, G₀W₀'s two edge states lie 2.92 eV apart. With bare exact exchange in place of r²SCAN's exchange and correlation they would lie 9.2 eV apart, so screening takes back 5.1 eV. The quasiparticles' weights Z are 0.78 at the top and 0.81 at the bottom.", "Convergence: 8 k-points, with the screening and the empty bands cut off at 100 eV, give an unconverged 3.83 eV. Extrapolating the mesh, from 4 and 8 points, changes that by +0.06 eV. Extrapolating the basis, by runs with harder PAW files and cutoffs of up to 260 eV on a coarser mesh, and by a remainder that is fitted to higher cutoffs in small cells, changes it by +0.23 eV. The numerical error is about ±0.08 eV, mostly from the basis.", "Spin–orbit coupling changes r²SCAN's gap by under 0.02 eV."], "on_the_method": {"caveats": ["The numerical error is about ±0.08 eV, mostly from the basis."], "uncertainty_of_the_calculation": {"band gap": "0.08 eV"}}}, "run_times": {"this_calculation": ["G₀W₀@r²SCAN quasiparticle energies with their ground state, 4 runs (24 atoms): from 23 s (2 k-points, 1,700 bands, 105 eV screening cutoff) to 3.7 min (2 k-points, 3,189 bands, 165 eV screening cutoff) on 16 vCPUs, summing to 7.4 min.", "G₀W₀@r²SCAN quasiparticle energies with their ground state (24 atoms, 2 k-points, 1,560 bands, 100 eV screening cutoff): 40 s on 4 vCPUs (AMD EPYC).", "G₀W₀@r²SCAN quasiparticle energies with their ground state (24 atoms, 2 k-points, 6,145 bands, 260 eV screening cutoff): 4.6 min on 60 vCPUs (AMD EPYC).", "r²SCAN+rVV10 single point with band energies (24 atoms, 18 k-points, bands at 1 k-point): 17 s on 4 vCPUs (AMD EPYC).", "r²SCAN single point (24 atoms, 18 k-points): 17 s on 4 vCPUs (AMD EPYC).", "r²SCAN single point (24 atoms, 64 k-points): 26 s on 16 vCPUs (AMD EPYC).", "r²SCAN single point with band energies (24 atoms, 18 k-points, bands at 55 k-points): 29 s on 16 vCPUs (AMD EPYC).", "r²SCAN single point with band energies (24 atoms, 18 k-points, bands at 5 k-points): 19 s on 4 vCPUs (AMD EPYC).", "r²SCAN+SOC single point with band energies (24 atoms, 18 k-points, with a search for the band edges over many further k-points): 47 s on 16 vCPUs (AMD EPYC).", "Together these used 7.1 vCPU-hours."]}}